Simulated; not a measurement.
{"formula": "SrSc2Se4", "space_group": "Cmcm", "property": "relaxed structure and formation energy", "method": {"name": "r²SCAN+rVV10", "program": "dft"}, "notes": ["A learned potential took the relaxation's first steps, and DFT finished it. No distortion of lower symmetry was looked for, except any that an order of spins or orbitals brings, so the crystal may be unstable against one.", "The hull is built from a list of measured and predicted phases of these elements, in the same method. Most of those were relaxed by a learned potential and then loosely by DFT, which in a few left the potential's cell as it was.", "In our tests the cohesive energies of 22 transition metals missed by 0.4 eV per atom on average, and a compound carries its elements' errors in proportion.", "A label such as Se1 counts that element's sites, in the structure's order.", "The formation energy is relative to fcc Sr (ferromagnetic in r²SCAN+rVV10, unlike the real metal; the moments lower that metal by about 8 meV per Sr atom), hcp Sc (ferromagnetic in r²SCAN+rVV10, unlike the real metal; the moments lower that metal by about 40 meV per Sc atom) and trigonal Se."], "caution": "Some of these results are doubtful; see the notes after them.", "values": {"formation_energy_eV_per_atom": -2.092, "energy_above_hull_meV_per_atom": 29, "cohesive_energy_eV_per_atom": 5.12, "band_gap_eV": 0.85, "gap_is_direct": false, "least_direct_gap_eV": 1.31, "density_g_per_cm3": 4.78, "volume_Å3_per_atom": 24.49, "magnetic_order": "none", "dimensions_of_bonding": 3, "is_polar": false, "nearest_neighbours_Å": {"Sc–Se": 2.62, "Sr–Se": 3.01}, "neighbours": {"Sr": "8 Se (2 at 3.01, 4 at 3.13 and 2 at 3.65 Å) [1 more Se at 4.17 Å]", "Sc": "6 Se at 2.62 to 2.78 Å [ScSe₆ octahedron, angles 84 to 95°]", "Se1": "4 Sc at 2.78 Å and 2 Sr at 3.65 Å", "Se2": "2 Sc at 2.62 Å (140° apart) and 2 Sr at 3.01 Å", "Se3": "3 Sc (2 at 2.69 and 1 at 2.70 Å) and 2 Sr at 3.13 Å"}, "shortest_distances_of_other_pairs_Å": {"Sc–Sc": 3.91, "Sr–Sr": 3.96}, "lowest_mixture_of_other_formulas": [{"formula": "Sc2Se3", "space_group": "Fddd", "share_of_atoms": 0.714, "formation_energy_eV_per_atom": -1.976, "structure_is_from": "the Materials Project"}, {"formula": "SrSe", "space_group": "Fm-3m", "share_of_atoms": 0.286, "formation_energy_eV_per_atom": -2.388, "structure_is_from": "the Materials Project"}], "energy_above_that_mixture_meV_per_atom": 1}, "structure": {"cell": {"a": 3.958, "b": 12.882, "c": 13.45}, "sites": [["Sr", "4c", 0, 0.1108, 0.25], ["Sc", "8f", 0, 0.3652, 0.067], ["Se", "4a", 0, 0, 0], ["Se", "4c", 0, 0.4346, 0.25], ["Se", "8f", 0, 0.2689, 0.6115]], "relaxed_in": "r²SCAN+rVV10", "before_relaxation": {"source": "a calculated one from the Alexandria database", "space_group": "Cmcm", "cell": {"a": 3.988, "b": 12.975, "c": 13.58}, "sites": [["Sr", "4c", 0, 0.1105, 0.25], ["Sc", "8f", 0, 0.3653, 0.067], ["Se", "4a", 0, 0, 0], ["Se", "4c", 0, 0.4342, 0.25], ["Se", "8f", 0, 0.2686, 0.6111]]}}, "notes_on_the_results": {"notes": ["Through its 8 Se, Sr shares faces with 2 Sr, edges with 10 Sc, and corners with 2 Sr and 4 Sc. Through its 6 Se, Sc shares edges with 5 Sr and 5 Sc, and corners with 2 Sr and 3 Sc (Sc–Se–Sc 140 to 180°).", "The crystal lies 29 meV per atom above another structure of this formula, one built by analogy with a form of SrLu₂Se₄, in space group Pnma. That structure has a formation energy of −2.121 eV per atom and 24.5 Å³ per atom, and is listed with 28 atoms in its primitive cell. On its own mesh of k-points, that structure's gap is 1.3 eV in r²SCAN+rVV10.", "No moments survive from a start with parallel spins.", "The band gap is indirect, from Γ to the zone-boundary point k = (0, 1, 0). The least direct gap lies at a point near k = (0, 0.67, 0). Here k is in the reciprocal axes of the conventional cell.", "At its size, the gap in r²SCAN+rVV10 is typically 20 to 40% too narrow, by our tests, and can be under half the real one."], "on_the_method": {"known_error": "On compounds with a large volume per atom in our tests, it missed measured formation enthalpies by 0.06 eV per atom and volumes by 1.7% on average. Its competing phases and elements may have used any of our builds. Put on one zero, their energies agreed within 0.13 meV per atom in nine of ten, but about one magnetic run in fifty ended in another state."}}, "run_times": {"relaxation_and_ground_state": ["The learned potential PET-MAD, first guess at the structure, which DFT may not use (14 atoms): 15 s on 4 vCPUs (AMD EPYC).", "r²SCAN+rVV10 single point (14 atoms, 24 k-points, spin-polarised): 23 s on 4 vCPUs (AMD EPYC).", "r²SCAN+rVV10 single point, 2 runs (14 atoms): 11 s (160 k-points) and 11 s (180 k-points) on 16 vCPUs (AMD EPYC).", "r²SCAN+rVV10 relaxation (14 atoms, 80 k-points, 6 steps): 14 s on 16 vCPUs (AMD EPYC).", "r²SCAN+rVV10 single point with band energies, 2 runs (14 atoms, 80 k-points): 9 s (bands at 22 k-points) and 16 s (bands at 84 k-points) on 16 vCPUs (AMD EPYC).", "Together these used 19 vCPU-minutes."]}}